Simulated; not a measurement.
{"formula": "ZnSO4", "space_group": "Cmcm", "property": "Bader charges", "method": {"name": "r²SCAN, with Bader's analysis of the density", "program": "our DFT code", "known_error": "In our tests on over 100 crystals, our DFT code's and VASP's mean charges of an element differed by 0.01 e in the median, and by about 0.3 e at most, in perchlorates, where our DFT code's match a calculation with all the electrons."}, "notes": ["A Bader charge is not an oxidation state: in a salt it's usually smaller, and in an alloy it also counts how the atoms share the space.", "Our own script averages the atoms' charges, and gives any maximum of the density on a bond between two like atoms of a non-metal or metalloid to those atoms.", "The remaining notes are on the crystal's structure and ground state.", "The gap in r²SCAN is typically 20 to 30% too narrow, by our tests."], "values": {"mean_charges_e": {"Zn": 1.49, "S": 4.1, "O": -1.4}, "mean_basin_volumes_Å3": {"Zn": 8.8, "S": 3.5, "O": 13.6}}, "structure": {"cell": {"a": 5.22, "b": 7.867, "c": 6.483}, "sites": [["Zn", "4a", 0, 0, 0], ["S", "4c", 0, 0.3501, 0.25], ["O", "8f", 0, 0.2488, 0.0612], ["O", "8g", 0.2328, 0.4621, 0.25]], "relaxed_in": "r²SCAN", "starting_structure": "a calculated one from the Alexandria database"}, "ground_state": {"method": "r²SCAN", "program": "our DFT code", "energy_above_hull_meV_per_atom": 0, "magnetic_order": "none"}, "run_times": {"this_property": ["Our DFT code, r²SCAN single point with Bader charges (12 atoms, 320 k-points): 25 s on 4 vCPUs (AMD EPYC)."]}}